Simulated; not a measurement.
{"formula": "BiInS3", "space_group": "Ama2", "property": "second-order optical susceptibility", "method": {"name": "r²SCAN perturbation theory to third order, for the electrons at low frequency with the ions held, on the structure from r²SCAN+rVV10", "program": "The DFT code, with our own scripts for the figures over directions", "known_error": "In our tests on CdTe, ZnGeP₂, GaAs and ZnO, whose gaps in r²SCAN are under 1.5 eV, the largest entries were 1.2, 1.2, 1.35 and 3.2 times those measured with infrared light (ZnO's by Zu et al., arXiv:2304.14532), and a smaller entry was far rougher."}, "notes": ["The response has local fields but no excitons, and keeps r²SCAN's own gap, which is about 1.6 eV on its k-mesh, though a mesh can miss the band edges.", "d is half of χ⁽²⁾, in Voigt's notation with x, y and z along a, b and c. Symmetry, and Kleinman's at low frequency, gives the entries that aren't listed, and all change sign in the inverted crystal.", "A powder's d is Kurtz and Perry's root mean square over orientations, which ignores phase matching. The largest d is a size, without its sign.", "If spin–orbit coupling, which this response leaves out, makes the real gap narrower than r²SCAN's is without it, the electrons' response is probably larger.", "Where a cation has a lone pair, as Pb, Bi and Sn can, r²SCAN can greatly overstate the polar distortion, as it did in PbTiO₃ and Sn₂P₂S₆.", "The tests that give the known error had no compound of Bi."], "caution": "The crystal's structure or ground state is in some doubt; see the notes after the results.", "values": {"powder_d_pm_per_V": 8.13, "largest_d_with_pump_and_harmonic_polarised_alike_pm_per_V": 15.6, "light_polarised_for_that_d": "along c", "d_pm_per_V": {"d33": -15.6, "d32": -4.66, "d31": -1.22}, "refractive_indices_for_light_polarised": {"along a": 3.047, "along b": 2.518, "along c": 2.906}, "miller_ratio_pm_per_V": 0.023}, "structure": {"cell": {"a": 3.812, "b": 19.267, "c": 6.848}, "sites": [["Bi", "4b", 0.25, 0.1553, 0], ["In", "4b", 0.25, 0.3554, 0.0147], ["S", "4b", 0.25, 0.0829, 0.3372], ["S", "4b", 0.25, 0.2345, 0.6322], ["S", "4b", 0.25, 0.4224, 0.3378]], "relaxed_in": "r²SCAN+rVV10", "starting_structure": "a calculated one from the Alexandria database"}, "ground_state": {"method": "r²SCAN+rVV10", "program": "dft", "energy_above_hull_meV_per_atom": 69, "magnetic_order": "none"}, "notes_on_the_results": {"notes": ["Miller's ratio is the powder's d over the cube of the mean linear susceptibility. The run bounds its own numerical error at 0.04 pm/V in an entry of d.", "The remaining notes are on the crystal's structure and ground state.", "In a separate calculation of its elastic constants at 0 K, a strain lowered the structure's energy, so it came out mechanically unstable. These values are for it undistorted.", "The crystal lies 69 meV per atom above another structure of this formula, one built by analogy with a form of InSbS₃, in space group Pnma.", "Spin–orbit coupling narrows the gap in r²SCAN+rVV10 little, if at all. In our tests on such compounds of Pb, Bi or Po, that gap was typically 20 to 30% narrower than HSE06's, which may itself be too wide."]}, "run_times": {"this_property": ["r²SCAN DFPT Raman tensors and χ⁽²⁾ with their ground state (10 atoms, 36 k-points, 576-point k-mesh for the density and further k-points of its own for the field's response): 3.6 min on 16 vCPUs (AMD EPYC)."]}}